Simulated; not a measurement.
{"formula": "ScWN3", "space_group": "R3c", "property": "point defect", "of": {"defect": "Nb on W's site"}, "method": {"name": "r²SCAN supercell at one k-point, searched from several starting structures in PBEsol, relaxed in VASP, given its energies by single points in our DFT code, corrected for its size, and set against HSE06's band edges", "program": "VASP 6.6.1 for the supercells' structures, with our DFT code for their energies, our DFT code for the band edges and the permittivity, and pydefect 0.10.1 for the correction", "known_error": "Twenty-four acceptors' levels were 0.26 eV from measured ones on average, and mostly too deep; formation energies were 0.5 eV off for Schottky and Frenkel pairs, nearly all in halides, and a like calculation of neutral oxygen vacancies was 0.8 eV off. All those tests but the oxygen vacancies' had VASP's energies for the supercells, and not our DFT code's. The cells weren't relaxed again in our DFT code, which would usually change the energies only slightly."}, "notes": ["Charges from +3 to −1 were calculated, in a supercell of 80 atoms whose images lie 10.6 Å apart. There, at one mean-value k-point, away from Γ, VASP relaxed 16 defect structures with PBEsol, and then, with r²SCAN, the best at each charge that the defect held. A relaxation stops, often at its first step in the second functional, once it is predicted to gain under 4 meV more in the first or 8 meV in the second, and that gain is counted. One that runs out of steps may have up to 50 meV left. The size correction (after Kumagai and Oba) uses a static permittivity of 23 to 90 by axis.", "Where Nb has a partly filled d or f shell, its levels are less sure, since r²SCAN misplaces such a shell.", "This Nb has no valence electron left to give once the defect's charge is −1, so at +3 the further holes are on the host's atoms. Only the nearest neighbours are listed, so longer bonds may be left out. HSE06 often makes so wide a gap too narrow, by a few tenths of an eV or, in the widest, by over 2 eV, so levels may lie further from one edge or both than is given, and one just inside the true gap may be missed. The edges' error also passes into the formation energies of charged states, and of those with a shallow or localised carrier.", "The remaining notes are on the crystal's structure and ground state.", "The gap in r²SCAN is typically 20 to 30% too narrow, by our tests.", "With spin–orbit coupling a gap in r²SCAN is usually too narrow, so it needn't be nearer the real one than the gap without."], "caution": "Some of these results are doubtful; see the notes after them.", "structure": {"cell": {"a": 5.318, "c": 14.16}, "sites": [["Sc", "6a", 0, 0, 0], ["W", "6a", 0, 0, 0.2207], ["N", "18b", 0.0545, 0.3402, 0.2782]], "relaxed_in": "r²SCAN", "starting_structure": "a calculated one from the Alexandria database"}, "values": {"host_band_gap_eV": 2.44, "stable_charges": null, "transition_levels": [{"charges": "+3/-1", "above_valence_band_eV": null, "below_conduction_band_eV": null}], "formation_energy_with_fermi_level_at_valence_band_top_eV": {"+3": null, "+2": null, "-1": 2.47}, "formation_energy_with_fermi_level_in_mid_gap_eV": null, "growth_for_these_energies": {"chemical_potentials_from_elements_at_0_K_eV": {"Nb": -3.14, "W": -1.4}, "in_equilibrium_with": ["the phases into which the crystal would decompose, in its place", "solid ScN from the Materials Project", "solid W₂N₃ from the Materials Project", "solid ScNbN₂ (structure by analogy)"]}}, "ground_state": {"method": "r²SCAN", "program": "our DFT code", "energy_above_hull_meV_per_atom": 49, "magnetic_order": "none"}, "notes_on_the_results": {"notes": ["Aligned by the mean electrostatic potential, HSE06's valence-band top lies 0.42 eV below r²SCAN's, and its conduction-band bottom 0.27 eV above r²SCAN's, whose gap is 1.75 eV with the supercell's settings. These values leave out spin–orbit coupling, which narrows the ground state's gap by 0.11 eV. Unless it is said below, a deep level stays put while those edges move, so its depth changes by that edge's shift.", "The formation energies and levels are from single points in our DFT code with r²SCAN, at the same k-point, on the structures that VASP relaxed: the perfect cell's and the defect's at charges of +3, +2, +1 and −1. The elements' energies are our DFT code's too, as the chemical potentials are. The structures, the spins and the orbitals that decide which states count are VASP's. So are r²SCAN's own gap and band edges above.", "At a charge of −1, it has 6 N at 1.95 to 2.28 Å, where W had 6 N at 1.87 to 2.24 Å. At a charge of +3, it has 6 N at 1.91 to 2.31 Å, where W had 6 N at 1.87 to 2.24 Å, and lies 0.6 Å off the site, and one N atom has moved 1.3 Å off its site, and two N have formed a bond of 1.27 Å.", "By these energies the crystal can't form from N₂ at 1000 K and 1 bar (−1.03 eV for N), so, of the growths that its competing phases allow, the one that needs the least of that gas is taken, whether or not it is the best. These energies put the crystal 48 meV per atom above its competing phases of other formulas, so it is taken as level with them, which narrows the chemical potentials' range or fixes them.", "With the Fermi level at the valence-band top, the formation energy is 1.64 eV at a charge of +1. By these runs that charge is never stable.", "With the Fermi level near enough to the valence-band top its energy is below zero, so it would form until it had pushed the Fermi level back.", "With two or more holes, this defect may have a lower structure than the search found, since the atoms around it can then bond or move in more ways than were tried. So the values that this is likeliest to change aren't given, and the others are for the structures that were found."]}, "run_times": {"this_property": ["Our DFT code, r²SCAN single point (10 atoms, 108 k-points): 9 s on 4 vCPUs (AMD EPYC).", "Our DFT code, HSE06 single point with band energies (10 atoms, 108 k-points, bands at 4 k-points): 41 s on 16 vCPUs (AMD EPYC).", "Our DFT code, r²SCAN single point with band energies (10 atoms, 196 k-points, bands at 4 k-points): 10 s on 4 vCPUs (AMD EPYC).", "Our DFT code, r²SCAN DFPT Γ-point phonons, permittivity and Born charges with their ground state (10 atoms, 5×5×5 k-mesh, further k-points of its own for the field's response): 23 s on 16 vCPUs (AMD EPYC).", "pydefect, finite-size charge corrections, 19 runs: 2 to 4 s each on 4 vCPUs, summing to 46 s.", "Our DFT code, r²SCAN single point, 5 runs (80 atoms, 1 k-point): from 24 s (charged cell) to 64 s (spin-polarised, charged cell) on 4 vCPUs (Intel Xeon), summing to 2.9 min.", "Its runs, timed or not, include those on the perfect crystal, and any on an element, but not those behind its hull of competing phases."]}}